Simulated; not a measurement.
{"formula": "TlTiO(PO4)", "space_group": "Pna2_1", "property": "spin–orbit splittings at the band edges", "method": {"name": "r²SCAN with spin–orbit coupling", "program": "dft", "known_error": "In our tests on 11 semiconductors with no atom heavier than tellurium, r²SCAN's split-off energies were typically 5% under the measured ones (in Carrier and Wei, arXiv:cond-mat/0403409), while its gaps are usually too narrow, and its spin splittings have had only one test against measurement (Sakano et al., arXiv:1205.3005)."}, "notes": ["The bands, and so the gap, were made self-consistent with spin–orbit coupling, with no atom moved.", "Coordinates of k are in the reciprocal axes of the conventional cell.", "The remaining notes are on the crystal's structure and ground state.", "In a wide-gap oxide of Ti, V, Nb, Ta, Mo or W, the gap in r²SCAN is typically 0 to 15% below the measured edge of absorption, by our tests."], "structure": {"cell": {"a": 12.955, "b": 6.502, "c": 10.562}, "sites": [["Tl", "4a", 0.1026, 0.1925, 0], ["Tl", "4a", 0.1171, 0.788, 0.2446], ["Ti", "4a", 0.1298, 0.4997, 0.5689], ["Ti", "4a", 0.2448, 0.7643, 0.8199], ["P", "4a", 0.0016, 0.3369, 0.3135], ["P", "4a", 0.1815, 0.005, 0.5618], ["O", "4a", 0.0123, 0.5404, 0.6891], ["O", "4a", 0.0139, 0.4852, 0.425], ["O", "4a", 0.0937, 0.8026, 0.8343], ["O", "4a", 0.0999, 0.2056, 0.2969], ["O", "4a", 0.1146, 0.195, 0.5884], ["O", "4a", 0.1158, 0.8146, 0.5317], ["O", "4a", 0.2228, 0.4635, 0.4332], ["O", "4a", 0.2222, 0.5505, 0.6878], ["O", "4a", 0.2488, 0.4626, 0.1775], ["O", "4a", 0.2457, 0.5456, 0.9482]], "relaxed_in": "r²SCAN", "starting_structure": "a measured one from the Crystallography Open Database"}, "values": {"r²SCAN_gap_without_the_coupling_eV": 3.02, "r²SCAN_gap_with_the_coupling_eV": 3.0, "valence_top_at": "near k = (0, 0, 0.42)", "conduction_bottom_at": "Γ", "valence_spin_splitting_meV": 0, "conduction_spin_splitting_meV": 0, "conduction_spin_splitting_coefficient_α_eV_Å": "under 0.05"}, "ground_state": {"method": "r²SCAN", "program": "dft", "energy_above_hull_meV_per_atom": 0, "magnetic_order": "none"}, "notes_on_the_results": {"notes": ["Without the coupling, neither edge is a threefold level that lies clear of the other bands, so no split-off energy is given.", "Spins at the valence edge: the band's two branches lie within 1 meV of each other. The edge lies 0.050 Å⁻¹ from the zone-boundary point k = (0, 0, 0.5), where time reversal makes them meet, and 4.0 meV higher than the band there. That is more than the splitting, so the edge has been moved by something else, and no linear coefficient describes it.", "Spins at the conduction edge: the band's two branches lie within 1 meV of each other. Near Γ they have no splitting that is linear in k, or one with a coefficient under 0.05 eV Å. The fit gives about 0.014, which is too small to be resolved here."]}, "run_times": {"this_property": ["r²SCAN+SOC single point with band energies (64 atoms, 12 k-points, with a search for the band edges over many further k-points): 22 min on 16 vCPUs (Intel Xeon)."]}}